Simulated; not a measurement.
{"formula": "Ba4Lu6O13", "space_group": "Iba2", "property": "electric field gradients and quadrupole couplings", "method": {"name": "r²SCAN", "program": "dft", "known_error": "In our tests on 74 crystals, 83 quadrupole couplings of various elements lay typically 10% from the measured ones, and within 25% four times in five, though small ones can be far off."}, "notes": ["The gradients are for atoms at rest. Vzz is the tensor's principal value of largest size. A coupling is the size of eQVzz/h, for the isotope's tabulated quadrupole moment Q (Stone, IAEA, INDC(NDS)-0833, 2021). A site's number counts its element's sites in the structure's order.", "Spin–orbit coupling is left out, which can move the gradients at and beside Lu. In our tests it moved some heavy elements' by next to nothing, and Bi's in Bi₂Se₃ by over half.", "The remaining notes are on the crystal's structure and ground state.", "The gap in r²SCAN is typically 20 to 30% too narrow, by our tests."], "caution": "Some of these results are doubtful; see the notes after them.", "structure": {"cell": {"a": 12.184, "b": 20.907, "c": 5.982}, "sites": [["Ba", "8c", 0.1202, 0.3337, 0], ["Ba", "8c", 0.1423, 0.1584, 0.0056], ["Lu", "8c", 0.1036, 0.4502, 0.5117], ["Lu", "8c", 0.1233, 0.2419, 0.5012], ["Lu", "8c", 0.129, 0.0351, 0.5758], ["O", "4a", 0, 0, 0.3146], ["O", "8c", 0.0037, 0.2351, 0.7591], ["O", "8c", 0.0671, 0.4507, 0.8644], ["O", "8c", 0.1162, 0.3512, 0.4814], ["O", "8c", 0.1442, 0.1307, 0.5038], ["O", "8c", 0.2267, 0.0315, 0.8869], ["O", "8c", 0.2495, 0.2534, 0.7513]], "relaxed_in": "r²SCAN", "starting_structure": "a calculated one from the Materials Project"}, "values": {"sites": {"Ba1": {"Vzz_1e21_V_per_m2": -8.85, "asymmetry": 0.37, "isotope": "137Ba", "quadrupole_coupling_size_MHz": 50.5, "highest_NQR_line_MHz": 25.8}, "Ba2": {"Vzz_1e21_V_per_m2": 8.61, "asymmetry": 0.58, "isotope": "137Ba", "quadrupole_coupling_size_MHz": 49.1, "highest_NQR_line_MHz": 25.9}, "Lu1": {"Vzz_1e21_V_per_m2": 24.4, "asymmetry": 0.94, "isotope": "175Lu", "quadrupole_coupling_size_MHz": 2059, "highest_NQR_line_MHz": 399}, "Lu2": {"Vzz_1e21_V_per_m2": 32.1, "asymmetry": 0.2, "isotope": "175Lu", "quadrupole_coupling_size_MHz": 2712, "highest_NQR_line_MHz": 579}, "Lu3": {"Vzz_1e21_V_per_m2": 10.8, "asymmetry": 0.63, "isotope": "175Lu", "quadrupole_coupling_size_MHz": 914, "highest_NQR_line_MHz": 188}, "O1": {"Vzz_1e21_V_per_m2": 1.31, "asymmetry": 0.87, "Vzz_axis": "at 86° to its shortest bond (to Lu)", "isotope": "17O", "quadrupole_coupling_size_MHz": 0.813, "highest_NQR_line_MHz": 0.22}, "O2": {"Vzz_1e21_V_per_m2": -3.46, "asymmetry": 0.17, "Vzz_axis": "towards a neighbouring Lu", "isotope": "17O", "quadrupole_coupling_size_MHz": 2.14, "highest_NQR_line_MHz": 0.64}, "O3": {"Vzz_1e21_V_per_m2": -2.79, "asymmetry": 0.47, "Vzz_axis": "at 88° to its shortest bond (to Lu)", "isotope": "17O", "quadrupole_coupling_size_MHz": 1.73, "highest_NQR_line_MHz": 0.498}, "O4": {"Vzz_1e21_V_per_m2": -1.81, "asymmetry": 0.34, "Vzz_axis": "at 13° to its shortest bond (to Lu)", "isotope": "17O", "quadrupole_coupling_size_MHz": 1.12, "highest_NQR_line_MHz": 0.329}, "O5": {"Vzz_1e21_V_per_m2": -1.8, "asymmetry": 0.25, "Vzz_axis": "towards a neighbouring Lu", "isotope": "17O", "quadrupole_coupling_size_MHz": 1.12, "highest_NQR_line_MHz": 0.331}, "O6": {"Vzz_1e21_V_per_m2": 1.06, "asymmetry": 0.43, "Vzz_axis": "at 71° to its shortest bond (to Lu)", "isotope": "17O", "quadrupole_coupling_size_MHz": 0.656, "highest_NQR_line_MHz": 0.19}, "O7": {"Vzz_1e21_V_per_m2": -2.72, "asymmetry": 0.29, "Vzz_axis": "towards a neighbouring Lu", "isotope": "17O", "quadrupole_coupling_size_MHz": 1.68, "highest_NQR_line_MHz": 0.497}}}, "ground_state": {"method": "r²SCAN", "program": "dft", "energy_above_hull_meV_per_atom": 64, "magnetic_order": "none"}, "notes_on_the_results": {"notes": ["By Löwdin's projections, O2's p orbital along the axis of Vzz holds 1.70 electrons, and the two across it 1.64 each on average; O3's p orbital along the axis of Vzz holds 1.69 electrons, and the two across it 1.65 each on average; O7's p orbital along the axis of Vzz holds 1.70 electrons, and the two across it 1.65 each on average. These counts move charge from anions to cations, so they compare only between sites with like neighbours, and to about 0.03 electron. In our tests an imbalance of under 0.2 electron followed the gradient poorly.", "Where the asymmetry is near 1, Vzz's sign and axis say little.", "The remaining notes are on the crystal's structure and ground state.", "The crystal's relaxation began in space group P1 with 46 atoms in the primitive cell, and ended within 0.03 Å of the higher symmetry of space group Iba2."]}, "run_times": {"this_property": ["r²SCAN single point with electric field gradients (46 atoms, 60 k-points): 2.3 min on 16 vCPUs (AMD EPYC).", "r²SCAN single point (46 atoms, 60 k-points): 3.1 min on 16 vCPUs (AMD EPYC).", "Together these used 87 vCPU-minutes."]}}